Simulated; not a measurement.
{"formula": "Ni2IrSn", "space_group": "P4/mmm", "property": "Bader charges", "method": {"name": "r²SCAN, with Bader's analysis of the density", "program": "our DFT code", "known_error": "In our tests on over 100 crystals, our DFT code's and VASP's mean charges of an element differed by 0.01 e in the median, and by about 0.3 e at most, in perchlorates, where our DFT code's match a calculation with all the electrons."}, "notes": ["A Bader charge is not an oxidation state: in a salt it's usually smaller, and in an alloy it also counts how the atoms share the space.", "Our own script averages the atoms' charges, and gives any maximum of the density on a bond between two like atoms of a non-metal or metalloid to those atoms.", "Electrons between the atoms, as in an electride, count as an atom's unless the density has a maximum there.", "The values leave out spin–orbit coupling.", "The remaining notes are on the crystal's structure and ground state.", "r²SCAN can give a metal moments that are too large, or that the real one lacks, and can choose the wrong order."], "values": {"mean_charges_e": {"Ni": 0.02, "Ir": -0.87, "Sn": 0.84}, "mean_basin_volumes_Å3": {"Ni": 11.3, "Ir": 18.1, "Sn": 14.0}}, "structure": {"cell": {"a": 3.8, "c": 3.796}, "sites": [["Ni", "2e", 0, 0.5, 0.5], ["Ir", "1a", 0, 0, 0], ["Sn", "1c", 0.5, 0.5, 0]], "relaxed_in": "r²SCAN", "starting_structure": "a calculated one from the Alexandria database"}, "ground_state": {"method": "r²SCAN", "program": "our DFT code", "energy_above_hull_meV_per_atom": 49, "magnetic_order": "ferromagnetic"}, "run_times": {"this_property": ["Our DFT code, r²SCAN single point with Bader charges (4 atoms, 3,888 k-points, spin-polarised): 1.8 min on 4 vCPUs (Intel Xeon)."]}}